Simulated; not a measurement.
{"formula": "CoSbSe", "space_group": "P2_13", "property": "relaxed structure and formation energy", "method": {"name": "r²SCAN", "program": "dft", "known_error": "On compounds other than oxides and halides in our tests, it missed measured formation enthalpies by 0.06 eV per atom and volumes by 1.6% on average. Its competing phases and elements may have used any of our builds. Put on one zero, their energies agreed within 0.13 meV per atom in nine of ten, but about one magnetic run in fifty ended in another state."}, "notes": ["A learned potential took the relaxation's first steps, and DFT finished it. No distortion of lower symmetry was looked for, except any that an order of spins or orbitals brings, so the crystal may be unstable against one.", "The values with spin–orbit coupling rest on a further run, with no atom moved. All the others leave it out.", "The hull is built from a list of measured and predicted phases of these elements, in the same method. Most of those were relaxed by a learned potential and then loosely by DFT, which in a few left the potential's cell as it was.", "In our tests the cohesive energies of 22 transition metals missed by 0.4 eV per atom on average, and a compound carries its elements' errors in proportion."], "caution": "Some of these results are doubtful; see the notes after them.", "structure": {"cell": {"a": 6.006}, "sites": [["Co", "4a", 0.2583, 0.2583, 0.2583], ["Sb", "4a", 0.6218, 0.6218, 0.6218], ["Se", "4a", 0.8751, 0.8751, 0.8751]], "relaxed_in": "r²SCAN", "before_relaxation": {"source": "a calculated one from the Alexandria database", "space_group": "P2_13", "cell": {"a": 6.026}, "sites": [["Co", "4a", 0.2598, 0.2598, 0.2598], ["Sb", "4a", 0.6202, 0.6202, 0.6202], ["Se", "4a", 0.8765, 0.8765, 0.8765]]}}, "values": {"formation_energy_eV_per_atom": -0.274, "energy_above_hull_meV_per_atom": 26, "cohesive_energy_eV_per_atom": 3.54, "band_gap_eV": 0.71, "gap_is_direct": false, "least_direct_gap_eV": 0.86, "density_g_per_cm3": 7.96, "volume_Å3_per_atom": 18.06, "magnetic_order": "none", "formation_energy_with_spin_orbit_eV_per_atom": -0.272, "band_gap_with_spin_orbit_eV": 0.67, "least_direct_gap_with_spin_orbit_eV": 0.84, "dimensions_of_bonding": 3, "is_polar": false, "nearest_neighbours_Å": {"Co–Se": 2.45, "Co–Sb": 2.53}, "neighbours": {"Co": "3 Se at 2.45 Å and 3 Sb at 2.53 Å", "Sb": "3 Co at 2.53 Å and 1 Se at 2.63 Å [6 more Se at 3.33 to 3.37 Å]", "Se": "3 Co at 2.45 Å and 1 Sb at 2.63 Å"}, "shortest_distances_of_other_pairs_Å": {"Sb–Sb": 3.68}, "lowest_mixture_of_other_formulas": [{"formula": "Co3Se4", "space_group": "Fd-3m", "share_of_atoms": 0.533, "formation_energy_eV_per_atom": -0.339, "structure_is_from": "the Materials Project"}, {"formula": "CoSb3", "space_group": "Im-3", "share_of_atoms": 0.419, "formation_energy_eV_per_atom": -0.142, "structure_is_from": "the Materials Project"}, {"formula": "Sb2Se3", "space_group": "Pnma", "share_of_atoms": 0.048, "formation_energy_eV_per_atom": -0.287, "structure_is_from": "the Materials Project"}], "energy_above_that_mixture_meV_per_atom": -20}, "measured": ["Measured on CoSbSe (marcasite type, Pnnm): density 7.68 g/cm³ (298 K, X-ray density)."], "notes_on_the_results": {"notes": ["Through its 3 Se, Co shares corners with 6 Co (Co–Se–Co 117°). That count leaves out Sb.", "The formation energy is relative to ferromagnetic fcc Co (lower in r²SCAN than its usual form), rhombohedral Sb and trigonal Se.", "The crystal lies 26 meV per atom above another structure of this formula, one built by analogy with a form of CoSbS, in space group Pmn2_1. That structure has a formation energy of −0.300 eV per atom and 18.6 Å³ per atom, and is listed with 6 atoms in its primitive cell. On its own mesh of k-points, that structure's gap is zero in r²SCAN.", "No moments survive from a start with parallel spins.", "The band gap is indirect, from a point near k = (0.33, 0.33, 0) to a point near k = (0.09, 0, 0.03). The least direct gap lies at a point near k = (0.23, 0, 0.03). Here k is in the reciprocal axes of the conventional cell.", "Without spin–orbit coupling, a narrow gap in r²SCAN of a compound of Sb, Te, Hg or Tl can be too wide as well as too narrow."]}, "run_times": {"relaxation_and_ground_state": ["The learned potential PET-OMat, first guess at the structure, which DFT may not use (12 atoms): 8 s on 4 vCPUs (Intel Xeon).", "r²SCAN single point, 4 runs (12 atoms): from 10 s (54 k-points) to 24 s (54 k-points, spin-polarised) on 4 vCPUs, summing to 72 s.", "r²SCAN relaxation (12 atoms, 5×5×5 k-mesh, 5 steps): 17 s on 4 vCPUs (AMD EPYC).", "r²SCAN single point with band energies, 3 runs (12 atoms, 5×5×5 k-mesh): from 16 s (bands at 38 k-points) to 49 s (bands at 49 k-points) on 4 vCPUs, summing to 83 s.", "r²SCAN+SOC single point with band energies, 2 runs (12 atoms, 54 k-points, bands at 12 k-points): 11 to 16 s each on 16 vCPUs (AMD EPYC).", "Together these used 19 vCPU-minutes."]}}